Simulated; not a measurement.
{"formula": "Cu2CdGeSe3S", "space_group": "Cm", "property": "point defect", "of": {"defect": "Cd vacancy"}, "method": {"name": "r²SCAN supercell at one k-point, searched from several starting structures in PBEsol, corrected for its size, and set against HSE06's band edges", "program": "VASP 6.6.1, with our DFT code for the band edges and the permittivity, and pydefect 0.10.1 for the correction"}, "notes": ["Charges from +2 to −2 were calculated, in a supercell of 48 atoms whose images lie 10.5 Å apart. There, at one mean-value k-point, away from Γ, VASP relaxed 15 defect structures with PBEsol, and then, with r²SCAN, the best at each charge that the defect held. A relaxation stops, often at its first step in the second functional, once it is predicted to gain under 4 meV more in the first or 8 meV in the second, and that gain is counted. One that runs out of steps may have up to 50 meV left. The size correction (after Kumagai and Oba) uses a static permittivity of 11.6 to 12.0 by axis, from our DFT code's perturbation theory with r²SCAN. That functional gives this crystal a direct gap of only 0.30 eV, so the permittivity is a rough one, from a coarse k-mesh that avoids the points of high symmetry.", "At a charge of 0 or above, the vacancy's holes can bond the anions around it in many ways. So further starting structures brought those anions together, or moved one towards the empty site. The most promising new structures, if any, were also relaxed in r²SCAN, and count where it finds them clearly lower. A still lower one isn't ruled out.", "The remaining notes are on the crystal's structure and ground state.", "r²SCAN puts Cu's and Ag's filled d levels too high, so such a compound's gap is typically 0.6 to 1.1 eV too narrow, and can close."], "values": {"host_band_gap_eV": 1.02, "stable_charges": [0, -1, -2], "transition_levels": [{"charges": "0/-1", "above_valence_band_eV": 0.04, "below_conduction_band_eV": 0.98, "kind": "shallow acceptor"}, {"charges": "-1/-2", "above_valence_band_eV": 0.17, "below_conduction_band_eV": 0.85, "kind": "shallow acceptor"}], "formation_energy_with_fermi_level_at_valence_band_top_eV": {"0": 1.91, "-1": 1.95, "-2": 2.12}, "formation_energy_with_fermi_level_in_mid_gap_eV": 1.1, "growth_for_these_energies": {"favours_the_defect": "most", "chemical_potentials_from_elements_at_0_K_eV": {"Cd": -1.05}, "in_equilibrium_with": ["the phases into which the crystal would decompose, in its place", "elemental Ge", "solid CdSe from the Materials Project", "solid GeSe₂ from the Materials Project"]}}, "structure": {"cell": {"a": 8.054, "b": 8.074, "c": 6.76, "beta": 126.05}, "sites": [["Cu", "4b", 0, 0.2356, 0], ["Cd", "2a", 0.4869, 0, 0.4781], ["Ge", "2a", 0.9993, 0, 0.4831], ["Se", "2a", 0.6307, 0, 0.2102], ["Se", "4b", 0.1311, 0.2315, 0.757], ["S", "2a", 0.0929, 0, 0.2239]], "relaxed_in": "r²SCAN", "starting_structure": "a calculated one from the Open Quantum Materials Database"}, "ground_state": {"method": "r²SCAN", "program": "our DFT code", "energy_above_hull_meV_per_atom": 9, "magnetic_order": "none"}, "notes_on_the_results": {"notes": ["Aligned by the mean electrostatic potential, HSE06's valence-band top lies 0.56 eV below r²SCAN's, and its conduction-band bottom 0.15 eV above r²SCAN's, whose gap is 0.31 eV with the supercell's settings. Unless it is said below, a deep level stays put while those edges move, so its depth changes by that edge's shift.", "The level (0/−1) is shallow: no deeper state of its hole was found by a search that began in PBEsol, and a hydrogen-like model with a calculated band mass of 0.44 free-electron masses binds it by roughly 0.043 eV. The level (−1/−2) is shallow: no deeper state of its hole was found by a search that began in PBEsol, and a hydrogen-like model with a calculated band mass of 0.44 free-electron masses binds it by roughly 0.17 eV.", "At a charge of −2, its nearest S (at first 2.57 Å away) moves about 0.1 Å inwards, and its 3 nearest Se (at first 2.65 Å away) move about 0.25 Å inwards.", "These energies put the crystal 9 meV per atom above its competing phases of other formulas, which is within the functional's error, so it is taken as level with them, which narrows the chemical potentials' range or fixes them."], "on_the_method": {"known_error": "This sort of defect wasn't checked systematically, but donors' levels deeper than 0.1 eV were 0.4 eV from measured ones on average, and anion vacancies' 0.6 eV; formation energies were 0.5 eV off for Schottky and Frenkel pairs, nearly all in halides, and a like calculation of neutral oxygen vacancies was 0.8 eV off."}}, "run_times": {"this_property": ["Our DFT code, r²SCAN single point (8 atoms, 60 k-points): 16 s on 4 vCPUs (Intel Xeon Platinum 8175M).", "Our DFT code, HSE06 single point with band energies (8 atoms, 80 k-points, bands at 1 k-point): 80 s on 16 vCPUs (AMD EPYC).", "Our DFT code, r²SCAN single point with band energies (8 atoms, 5×5×5 k-mesh, bands at 4 k-points): 15 s on 4 vCPUs (AMD EPYC).", "Our DFT code, r²SCAN DFPT permittivity and Born charges with their ground state (8 atoms, 48 k-points): 2.5 min on 16 vCPUs (AMD EPYC).", "Our DFT code, r²SCAN DFPT Γ-point phonons with their ground state (8 atoms, 48 k-points): 15 min on 16 vCPUs (AMD EPYC).", "pydefect, finite-size charge corrections, 7 runs: 2 s each on 4 vCPUs (AMD EPYC), summing to 14 s.", "Its runs, timed or not, include those on the perfect crystal, and any on an element, but not those behind its hull of competing phases."]}}